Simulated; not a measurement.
{"material": "Pm-3m Cu₃Au(110) on Im-3m Cr(110)", "family": "joints between two conductors", "design": {"substrate": "Cr", "film": "Cu3Au", "fit": 1}, "method": "One abrupt interface between two stoichiometric slabs in vacuum, at 0 K, with the film strained to the substrate. Indices are on the axes of each space group's standard setting. Each crystal was relaxed beforehand in r²SCAN+rVV10 in VASP. The learned potential PET-MAD ranked its faces and endings, and with D3 chose the arrangement, and but for magnetic metals and some other magnets set the film's thinning and inner displacements and each slab's far face, which DFT holds as they are. r²SCAN+rVV10 in our DFT code (PAW, 480 eV, dipole correction) relaxed up to 6 Å on each side of the interface, and the same atoms of each slab alone, for up to three pairs of endings. The values are those of the pair with the highest work of separation less the cost of its two cuts, which is the potential's less what the bare slabs gain in DFT.", "check_against_measurements": {"summary": "The works were compared with published values for 30 pairs. The 6 pairs of solid elements, whose values rest on estimated surface energies, were 0.27 J/m² off (root mean square), but the 24 of a metal on a carbide, nitride or boride, mostly measured as liquid drops and then raised by 28% (the median by which the solid metals' calculated surface energies exceed their liquids' measured surface tensions), were 1.3 J/m² too high on average, and their differences hardly beat predicting none (1.15 against 1.26 J/m²). The work functions of 41 faces, nearly all of elements, were 0.31 eV off, and 0.11 eV too low on average. Works between other compounds, and the distance, are unchecked. About a fifth of the library was added after this comparison: most of its magnets, ordered alloys and semimetals, every crystal of over 24 atoms, and those with Pr, Nd or a noble gas.", "properties": {"work of separation": {"bar": "missed, with an error in a change of 1.18 J/m², against a bar of 0.45 and 1.44 for predicting no change", "least_change_taken_as_resolved": "1.45 J/m²"}, "contact potential": {"bar": "missed, with an error in a change of 0.41 eV, against a bar of 0.30 and 0.82 for predicting no change", "least_change_taken_as_resolved": "0.45 eV"}}}, "warnings": ["r²SCAN makes chromium's moments several times too large, and its real order is a spin-density wave, so these values needn't be real chromium's.", "Chromium's calculated lattice constant is 2.3% over the measured one, so the strains aren't real chromium's.", "Nothing tests how far the two crystals would react in time, or whether this interface could be grown. Other faces, endings or oxygen contents can give very different values."], "caution": "Some of these results are doubtful; see the notes after them.", "substrate": {"formula": "Cr", "space_group": "Im-3m", "lattice_lengths_A": [2.951, 2.951, 2.951], "face": "(110)", "cells_in_the_ending": 1, "outer_planes_before_relaxing": "Cr₂, Cr₂ at 2.1 Å", "space_group_note": "The group is that without the spins. The cell was relaxed in a magnetic order of lower symmetry.", "bare_work_function_eV": 4.78}, "film": {"formula": "Cu3Au", "space_group": "Pm-3m", "lattice_lengths_A": [3.726, 3.726, 3.726], "face": "(110)", "cells_in_the_ending": 1, "outer_planes_before_relaxing": "Cu₂, CuAu at 1.3 Å, Cu₂ at 2.6 Å", "on_the_relaxed_bare_face": "each element's outermost atom lies at a depth of 0.0 Å for Cu and 1.2 Å for Au", "note": "The lattice lengths are the unstrained crystal's, and the bare levels the strained film's.", "bare_work_function_eV": 4.44}, "fit": "2 cells of Cu₃Au(110) on 3 of Cr(110), with [1-10] along [1-11], in 36.9 Å² and 76 atoms; the film is strained by −3.0% and −3.0% in the plane and +3.4% along its normal", "values": {"work_of_separation_J_per_m2": 3.74, "shortest_distance_across_A": 2.47, "contact_potential_eV": -0.35}, "standard_errors": {}, "definitions": {"work_of_separation_J_per_m2": "The energy to part the interface into two relaxed slabs, with the film still strained.", "shortest_distance_across_A": "The shortest distance between an atom of the substrate and one of the film.", "contact_potential_eV": "The film's work function less the substrate's, on the bare faces that join."}, "search": ["the learned potential PET-MAD, with D3's dispersion, relaxed 32 placings of 2 pairs of endings, and has a work of separation of 4.60 J/m² for this one", "Cr ends, before relaxing and in one cell of its face, in Cr₂, Cr₂ at 2.1 Å", "Cu₃Au ends, before relaxing and in one cell of its face, in Cu₂, CuAu at 1.3 Å, Cu₂ at 2.6 Å", "the potential has no spin, and was given V in place of Cr", "in the search, magnetic Cr kept its bulk's structure throughout"], "other_endings": ["in the same DFT with Cu₃Au ending in CuAu, Cu₂ at 1.3 Å, CuAu at 2.6 Å, which ranks 0.23 J/m² behind: contact potential +0.09 eV and work of separation 3.50 J/m², with a bare work function of 4.87 eV for Cu₃Au and Cu–Cr nearest across (its joined cell's furthest atom, of Cu, moved 1.24 Å; less sure, for a rearranged joined cell)"], "bonding": "shortest distance across 2.47 Å (Cu–Cr, the film's atom first); contacts within 1.17 times their covalent radii and 0.7 Å of both atoms' shortest: Cu–Cr 54.1 per nm² at 2.47–3.15 Å, Au–Cr 10.8 per nm² at 2.62–3.07 Å", "magnetism": ["bulk Cr is antiferromagnetic, with 2.7 µB on Cr, which came lowest from 3 collinear starts in VASP's r²SCAN before it was relaxed, by 293 meV for each magnetic atom; longer and non-collinear orders weren't tried, and the real crystal's may differ", "in our DFT code's spheres, which differ from VASP's, its magnetic atoms nearest the interface have 2.6 to 2.8 µB on Cr, against 3.0 µB on Cr at the bare face; inside the slab they have 2.5 µB on Cr", "Cr's cells are counted as magnetic ones, and its slab's moments needn't cancel", "with spins started as in the bulk, the joined cell has −0.1 µB, and its parts 0.0"], "moments_of_the_structures_atoms_bohr_magnetons": [3.02, -3.02, 2.53, -2.53, 2.5, -2.5, 2.49, -2.49, 2.47, -2.51, 2.76, -2.77, 3.02, -3.02, 2.53, -2.53, 2.5, -2.5, 2.49, -2.49, 2.42, -2.47, 2.64, -2.67, 3.02, -3.02, 2.53, -2.53, 2.5, -2.5, 2.49, -2.49, 2.47, -2.45, 2.74, -2.74, -0.0, 0.0, 0.0, 0.0, -0.0, 0.0, 0.0, 0.0, -0.0, 0.0, 0.0, 0.0, -0.0, 0.0, -0.02, 0.02, 0.01, -0.01, -0.05, 0.05, -0.0, 0.0, 0.0, -0.0, -0.0, 0.0, 0.0, 0.0, -0.0, 0.0, 0.0, 0.0, -0.01, 0.01, 0.02, -0.03, 0.04, -0.04, 0.05, -0.05], "structure": {"cell_A": [[2.951, 4.173, 0.0], [-5.902, 4.173, 0.0], [0.0, 0.0, 38.4]], "symbols": "Cr Cr Cr Cr Cr Cr Cr Cr Cr Cr Cr Cr Cr Cr Cr Cr Cr Cr Cr Cr Cr Cr Cr Cr Cr Cr Cr Cr Cr Cr Cr Cr Cr Cr Cr Cr Cu Au Cu Cu Cu Au Cu Cu Cu Au Cu Cu Cu Au Cu Cu Cu Au Cu Cu Cu Au Cu Cu Cu Au Cu Cu Cu Au Cu Cu Cu Au Cu Cu Cu Au Cu Cu", "substrate_atoms": 36, "positions_from_the_learned_potential_A": [[-2.95, 6.26, 6.81], [-1.48, 4.17, 6.81], [-2.95, 4.17, 8.9], [-1.48, 6.26, 8.9], [-2.95, 6.26, 10.99], [-1.48, 4.17, 10.99], [-2.95, 4.17, 13.07], [-1.48, 6.26, 13.07], [-2.95, 6.26, 15.16], [-1.48, 4.17, 15.16], [-2.95, 4.17, 17.25], [-1.48, 6.26, 17.25], [0.0, 2.09, 6.81], [-4.43, 4.17, 6.81], [0.0, 0.0, 8.9], [1.48, 2.09, 8.9], [0.0, 2.09, 10.99], [-4.43, 4.17, 10.99], [0.0, 0.0, 13.07], [1.48, 2.09, 13.07], [0.0, 2.09, 15.16], [-4.43, 4.17, 15.16], [0.0, 0.0, 17.25], [1.48, 2.09, 17.25], [0.0, 6.26, 6.81], [1.48, 4.17, 6.81], [0.0, 4.17, 8.9], [-1.48, 2.09, 8.9], [0.0, 6.26, 10.99], [1.48, 4.17, 10.99], [0.0, 4.17, 13.07], [-1.48, 2.09, 13.07], [0.0, 6.26, 15.16], [1.48, 4.17, 15.16], [0.0, 4.17, 17.25], [-1.48, 2.09, 17.25], [0.09, 3.34, 31.45], [-1.38, 1.25, 31.59], [-2.12, 3.33, 30.24], [-0.64, 5.43, 30.24], [-1.39, 1.26, 28.84], [0.1, 3.34, 28.83], [-0.64, 5.43, 27.5], [-2.12, 3.34, 27.49], [0.1, 3.34, 26.14], [-1.38, 1.25, 26.14], [-2.12, 3.34, 24.78], [-0.64, 5.43, 24.78], [-1.48, 1.26, 23.49], [0.09, 3.29, 23.45], [0.22, 4.66, 21.35], [-1.33, 2.62, 21.43], [1.55, 2.38, 21.4], [0.04, 0.31, 21.62], [0.03, 2.14, 19.38], [1.56, 4.13, 19.35], [-2.86, 5.43, 31.45], [-4.33, 3.34, 31.59], [0.83, 1.25, 30.24], [2.31, 3.35, 30.24], [-4.34, 3.34, 28.84], [-2.86, 5.42, 28.83], [2.31, 3.34, 27.5], [0.83, 1.25, 27.49], [-2.86, 5.43, 26.14], [-4.33, 3.34, 26.14], [0.83, 1.25, 24.78], [2.31, 3.34, 24.78], [-4.26, 3.36, 23.44], [-2.84, 5.48, 23.43], [-1.63, 6.32, 21.32], [-3.14, 4.26, 21.23], [-1.39, 4.27, 19.43], [-2.88, 2.19, 19.39], [-4.59, 4.18, 19.32], [-3.03, 6.17, 19.32]], "relaxed_positions_A": [[-2.95, 6.26, 6.81], [-1.48, 4.17, 6.81], [-2.95, 4.17, 8.9], [-1.48, 6.26, 8.9], [-2.95, 6.26, 10.99], [-1.48, 4.17, 10.99], [-2.95, 4.17, 13.08], [-1.48, 6.26, 13.08], [-2.96, 6.25, 15.16], [-1.48, 4.17, 15.17], [-2.95, 4.18, 17.29], [-1.5, 6.25, 17.25], [0.0, 2.09, 6.81], [-4.43, 4.17, 6.81], [0.0, 0.0, 8.9], [1.48, 2.09, 8.9], [0.0, 2.09, 10.99], [-4.43, 4.17, 10.99], [-0.0, -0.0, 13.07], [1.48, 2.08, 13.07], [0.0, 2.09, 15.15], [-4.43, 4.17, 15.16], [-0.02, -0.01, 17.2], [1.46, 2.08, 17.23], [0.0, 6.26, 6.81], [1.48, 4.17, 6.81], [0.0, 4.17, 8.9], [-1.48, 2.09, 8.9], [0.0, 6.26, 10.99], [1.48, 4.17, 10.99], [-0.0, 4.17, 13.07], [-1.48, 2.09, 13.07], [-0.0, 6.26, 15.17], [1.47, 4.17, 15.15], [0.01, 4.17, 17.27], [-1.44, 2.08, 17.2], [0.09, 3.34, 31.49], [-1.39, 1.25, 31.63], [-2.13, 3.34, 30.28], [-0.64, 5.43, 30.28], [-1.39, 1.26, 28.89], [0.09, 3.34, 28.87], [-0.65, 5.43, 27.54], [-2.13, 3.34, 27.53], [0.09, 3.34, 26.18], [-1.39, 1.26, 26.18], [-2.12, 3.34, 24.82], [-0.65, 5.43, 24.82], [-1.48, 1.26, 23.5], [0.08, 3.29, 23.47], [0.23, 4.67, 21.37], [-1.3, 2.63, 21.43], [1.54, 2.39, 21.41], [0.05, 0.32, 21.62], [0.03, 2.14, 19.37], [1.56, 4.13, 19.35], [-2.86, 5.43, 31.49], [-4.34, 3.34, 31.63], [0.82, 1.25, 30.28], [2.31, 3.35, 30.28], [-4.34, 3.34, 28.89], [-2.86, 5.43, 28.87], [2.3, 3.34, 27.54], [0.82, 1.26, 27.53], [-2.86, 5.43, 26.18], [-4.34, 3.34, 26.18], [0.83, 1.26, 24.82], [2.3, 3.34, 24.82], [-4.26, 3.36, 23.45], [-2.84, 5.48, 23.43], [-1.65, 6.32, 21.31], [-3.15, 4.25, 21.23], [-1.38, 4.29, 19.44], [-2.86, 2.21, 19.4], [-4.63, 4.15, 19.31], [-3.07, 6.15, 19.32]], "largest_force_eV_per_A": 0.041}, "notes_on_the_results": {"warnings": ["The joined cell has rearranged, moving an atom of Cu in Cu₃Au by 2.6 Å, and another search could end elsewhere."]}, "run_times": ["structure search with the learned potential PET-MAD and D3 (76 atoms): 192 s on 16 vCPUs (AMD EPYC).", "r²SCAN+rVV10 relaxation of a slab in our DFT code, 5 runs (36 to 76 atoms): 44 to 1,140 s each on 16 vCPUs (Intel Xeon).", "r²SCAN+rVV10 single point of a slab in our DFT code, 2 runs (76 atoms): 277 to 286 s each on 60 vCPUs (Intel Xeon).", "r²SCAN+rVV10 single point of a slab in our DFT code, 3 runs (36 to 40 atoms): 35 to 100 s each on 16 vCPUs (Intel Xeon)."]}